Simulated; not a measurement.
{"formula": "Ga2SnTe4", "space_group": "Cccm", "property": "band gap", "method": {"name": "HSE06, without phonons or spin–orbit coupling, but for the values that name the coupling", "program": "dft", "known_error": "In our tests on 150 semiconductors to which it gave 1 to 4 eV, HSE06 missed the measured gap by 0.3 eV on average, and was up to about 1 eV too narrow in ionic ones."}, "notes": ["HSE06's band edges were sought on its k-mesh, at points where the ground state's bands lie at or near their edges, and where its own levels pointed to a narrower gap. So a place that symmetry doesn't fix is usually taken from those bands, and is only rough.", "The change that spin–orbit coupling makes to the gap is from HSE06 made self-consistent with it.", "In our tests on 16 gaps under 4 eV, HSE06 with the coupling was 0.2 eV narrower than measured on average, and it can be 1 eV narrower in an ionic crystal.", "Coordinates of k are in the reciprocal axes of the conventional cell."], "structure": {"cell": {"a": 6.729, "b": 11.336, "c": 11.363}, "sites": [["Ga", "8l", 0.0017, 0.26, 0], ["Sn", "4a", 0, 0, 0.25], ["Te", "8k", 0.25, 0.25, 0.1794], ["Te", "8l", 0.2345, 0.9284, 0]], "relaxed_in": "r²SCAN+rVV10", "starting_structure": "a calculated one from the Alexandria database"}, "values": {"band_gap_eV": 1.14, "gap_type": "indirect", "valence_top_at": "zone-boundary point k = (0, 0, 0.5)", "conduction_bottom_at": "near k = (0.27, 1, 0)", "least_direct_gap_eV": 1.22, "least_direct_gap_at": "near k = (0.27, 1, 0)", "band_gap_with_spin_orbit_eV": 1.0, "least_direct_gap_with_spin_orbit_eV": 1.14}, "ground_state": {"method": "r²SCAN+rVV10", "program": "dft", "energy_above_hull_meV_per_atom": 43, "band_gap_eV": 0.82, "band_gap_with_spin_orbit_eV": 0.7, "magnetic_order": "none"}, "run_times": {"this_property": ["HSE06 single point with band energies, 2 runs (14 atoms): 21 s (12 k-points, bands at 3 k-points) and 31 s (32 k-points, bands at 5 k-points) on 16 vCPUs (AMD EPYC).", "HSE06+SOC single point with band energies (14 atoms, 12 k-points, bands at 3 k-points): 63 s on 32 vCPUs (AMD EPYC).", "Together these used 47 vCPU-minutes."]}}